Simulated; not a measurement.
{"formula": "ErFe4Al9Si6", "space_group": "P4_2/nmc", "property": "electric field gradients and quadrupole couplings", "method": {"name": "r²SCAN", "program": "our DFT code", "known_error": "In our tests on 74 crystals, 83 quadrupole couplings of various elements lay typically 10% from the measured ones, and within 25% four times in five, though small ones can be far off."}, "notes": ["The gradients are for atoms at rest. Vzz is the tensor's principal value of largest size. A coupling is the size of eQVzz/h, for the isotope's tabulated quadrupole moment Q (Stone, IAEA, INDC(NDS)-0833, 2021). A site's number counts its element's sites in the structure's order.", "In our tests on five metals of lanthanides with 4f in the core, each relaxed in both codes, our DFT code's and VASP's gradients at atoms other than the lanthanide and Pt differed by up to a quarter, and small ones and their asymmetries by more.", "Any hyperfine field from the 4f moments of Er is left out.", "The remaining notes are on the crystal's structure and ground state.", "Er is calculated as trivalent, with its 4f electrons held in the core, so their moment and levels are left out. Its PAW file is pslibrary's, regenerated with an added f projector that was set by agreement with VASP."], "caution": "Some of these results are doubtful; see the notes after them.", "structure": {"origin_choice": 2, "cell": {"a": 8.584, "c": 15.049}, "sites": [["Er", "4d", 0.25, 0.25, 0.1639], ["Fe", "8f", 0.0052, 0.9948, 0.25], ["Fe", "8g", 0.25, 0.0282, 0.4999], ["Al", "4c", 0.75, 0.25, 0.5242], ["Al", "8g", 0.25, 0.068, 0.3394], ["Al", "8g", 0.25, 0.5935, 0.6475], ["Al", "16h", 0.0044, 0.5473, 0.4191], ["Si", "8g", 0.25, 0.0111, 0.8115], ["Si", "8g", 0.25, 0.1127, 0.9704], ["Si", "8g", 0.25, 0.5924, 0.1942]], "relaxed_in": "r²SCAN", "starting_structure": "a measured one from the Crystallography Open Database"}, "values": {"sites": {"Er": {"Vzz_1e21_V_per_m2": null}, "Fe1": {"Vzz_1e21_V_per_m2": 3.53, "asymmetry": 0.75}, "Fe2": {"Vzz_1e21_V_per_m2": -1.63, "asymmetry": 0.62}, "Al1": {"Vzz_1e21_V_per_m2": -5.54, "asymmetry": 0.0, "Vzz_axis": "at right angles to c (towards a neighbouring Fe)", "isotope": "27Al", "quadrupole_coupling_size_MHz": 19.7, "highest_NQR_line_MHz": 5.9}, "Al2": {"Vzz_1e21_V_per_m2": 2.54, "asymmetry": 0.65, "Vzz_axis": "at 90° to its shortest bond (to Fe)", "isotope": "27Al", "quadrupole_coupling_size_MHz": 9.01, "highest_NQR_line_MHz": 2.52}, "Al3": {"Vzz_1e21_V_per_m2": -1.79, "asymmetry": 0.66, "Vzz_axis": "at 24° to its shortest bond (to Fe)", "isotope": "27Al", "quadrupole_coupling_size_MHz": 6.34, "highest_NQR_line_MHz": 1.78}, "Al4": {"Vzz_1e21_V_per_m2": 3.55, "asymmetry": 0.49, "Vzz_axis": "at 84° to its shortest bond (to Fe)", "isotope": "27Al", "quadrupole_coupling_size_MHz": 12.6, "highest_NQR_line_MHz": 3.62}, "Si1": {"Vzz_1e21_V_per_m2": 3.05, "asymmetry": 0.92}, "Si2": {"Vzz_1e21_V_per_m2": 4.79, "asymmetry": 0.77}, "Si3": {"Vzz_1e21_V_per_m2": -2.2, "asymmetry": 0.57}}}, "ground_state": {"method": "r²SCAN", "program": "our DFT code", "energy_above_hull_meV_per_atom": 0, "magnetic_order_without_4f_moments": "none"}, "notes_on_the_results": {"notes": ["In 10²¹ V/m², Vzz comes out as −6.68 (asymmetry 0.67) at Er. That isn't given as a value, since the 4f electrons are frozen as a round shell, which leaves out their own gradient.", "By Löwdin's projections, Al1's p orbital along the axis of Vzz holds 0.85 electrons, and the two across it 0.58 each on average; Al2's p orbital along the axis of Vzz holds 0.64 electrons, and the two across it 0.76 each on average; Al4's p orbital along the axis of Vzz holds 0.62 electrons, and the two across it 0.80 each on average. These counts move charge from anions to cations, so they compare only between sites with like neighbours, and to about 0.03 electron. In our tests such counts followed large changes of a gradient, but not always those of about 10%.", "At Fe1, Fe2, Si1, Si2 and Si3, a coarser mesh of k-points may change the gradient by up to a quarter, or by 0.04 × 10²¹ V/m² where it is small.", "Where the asymmetry is near 1, Vzz's sign and axis say little.", "The remaining notes are on the crystal's structure and ground state.", "The ground state's bands, in r²SCAN, touch or overlap only slightly, and that functional can close a real gap."]}, "run_times": {"this_property": ["Our DFT code, r²SCAN single point with electric field gradients, 2 runs (80 atoms): 99 s (100 k-points) and 2.0 min (75 k-points) on 16 vCPUs (Intel Xeon).", "Our DFT code, r²SCAN single point (80 atoms, 96 k-points): 3.4 min on 16 vCPUs (Intel Xeon).", "Together these used 1.9 vCPU-hours."]}}